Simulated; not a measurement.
{"formula": "Cu2ZnAsS4", "space_group": "I-42m", "property": "Bader charges", "method": {"name": "r²SCAN, with Bader's analysis of the density", "program": "our DFT code", "known_error": "In our tests on over 100 crystals, our DFT code's and VASP's mean charges of an element differed by 0.01 e in the median, and by about 0.3 e at most, in perchlorates, where our DFT code's match a calculation with all the electrons."}, "notes": ["A Bader charge is not an oxidation state: in a salt it's usually smaller, and in an alloy it also counts how the atoms share the space.", "Our own script averages the atoms' charges, and gives any maximum of the density on a bond between two like atoms of a non-metal or metalloid to those atoms.", "Electrons between the atoms, as in an electride, count as an atom's unless the density has a maximum there."], "values": {"mean_charges_e": {"Cu": 0.57, "Zn": 0.94, "As": 0.88, "S": -0.74}, "mean_basin_volumes_Å3": {"Cu": 13.6, "Zn": 13.2, "As": 18.3, "S": 23.9}}, "structure": {"cell": {"a": 5.366, "c": 10.717}, "sites": [["Cu", "4d", 0, 0.5, 0.25], ["Zn", "2a", 0, 0, 0], ["As", "2b", 0, 0, 0.5], ["S", "8i", 0.2457, 0.2457, 0.1321]], "relaxed_in": "r²SCAN", "starting_structure": "a calculated one from the Alexandria database"}, "ground_state": {"method": "r²SCAN", "program": "our DFT code", "energy_above_hull_meV_per_atom": 120, "magnetic_order": "none"}, "run_times": {"this_property": ["Our DFT code, r²SCAN single point with Bader charges (8 atoms, 600 k-points): 22 s on 4 vCPUs (Intel Xeon)."]}}